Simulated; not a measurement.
{"formula": "C4H7N9", "space_group": "P2_1/c", "property": "band gap", "method": {"name": "HSE06, without phonons or spin–orbit coupling, but for the values that name the coupling", "program": "dft", "known_error": "In our tests on crystals of molecules or rare-gas atoms, HSE06's gap was 2 to 4.6 eV narrower than our G₀W₀'s and 3.8 narrower than one measured band gap, though 0.3 above one edge of absorption."}, "notes": ["Coordinates of k are in the reciprocal axes of the conventional cell."], "values": {"band_gap_eV": 4.65, "gap_type": "direct", "valence_top_at": "zone-boundary point k = (0.5, 0.5, 0)", "conduction_bottom_at": "zone-boundary point k = (0.5, 0.5, 0)", "least_direct_gap_eV": 4.65, "band_gap_with_spin_orbit_eV": 4.65}, "structure": {"cell": {"a": 10.015, "b": 11.226, "c": 6.576, "beta": 91.1}, "sites": [["C", "4e", 0.008, 0.119, 0.2595], ["C", "4e", 0.2548, 0.1727, 0.8616], ["C", "4e", 0.3054, 0.5716, 0.9278], ["C", "4e", 0.4857, 0.1877, 0.9787], ["H", "4e", -0.0112, 0.0801, 0.4076], ["H", "4e", 0.0565, 0.0544, 0.1624], ["H", "4e", 0.0848, 0.6496, 0.311], ["H", "4e", 0.2185, 0.5857, 0.8291], ["H", "4e", 0.2744, 0.5402, 0.0767], ["H", "4e", 0.3734, 0.5069, 0.863], ["H", "4e", 0.3797, 0.0345, 0.9308], ["N", "4e", 0.0518, 0.1688, 0.7623], ["N", "4e", 0.0941, 0.2214, 0.2868], ["N", "4e", 0.1532, 0.099, 0.8084], ["N", "4e", 0.2213, 0.2126, 0.35], ["N", "4e", 0.3135, 0.7128, 0.4156], ["N", "4e", 0.3748, 0.1263, 0.9212], ["N", "4e", 0.373, 0.6851, 0.9495], ["N", "4e", 0.4019, 0.6296, 0.46], ["N", "4e", 0.5009, 0.1944, 0.4826]], "relaxed_in": "r²SCAN+rVV10", "starting_structure": "a measured one from the Crystallography Open Database"}, "ground_state": {"method": "r²SCAN+rVV10", "program": "dft", "energy_above_hull_meV_per_atom": 287, "band_gap_eV": 3.66, "magnetic_order": "none"}, "notes_on_the_results": {"notes": ["Spin–orbit coupling doesn't change the gap in r²SCAN on this structure, and so is taken not to change HSE06's.", "The remaining notes are on the crystal's structure and ground state.", "Its volume ends 6% smaller than in the measured structure from which it began. The calculation leaves out thermal and zero-point expansion."]}, "run_times": {"this_property": ["HSE06 single point with band energies (80 atoms, 12 k-points, bands at 6 k-points): 47 s on 32 vCPUs (Intel Xeon).", "r²SCAN single point, 2 runs (80 atoms): 6 s (12 k-points) and 26 s (60 k-points) on 16 vCPUs (Intel Xeon).", "r²SCAN single point with band energies, 2 runs (80 atoms, 12 k-points): 15 s (bands at 32 k-points) and 29 s (bands at 50 k-points) on 16 vCPUs (Intel Xeon).", "r²SCAN+SOC single point with band energies (80 atoms, 12 k-points, with a search for the band edges over many further k-points): 49 s on 16 vCPUs (Intel Xeon).", "Together these used 58 vCPU-minutes.", "Of these, the runs added for a study of the band edges with spin–orbit coupling (methods run: r²SCAN, r²SCAN+SOC) used 33 vCPU-minutes.", "A calculation may also rest on runs that weren't added for it."]}}